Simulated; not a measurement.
{"formula": "Y6WBi2", "space_group": "P-62m", "property": "a calculation that gave no result", "of": {"calculation": "magnetocrystalline anisotropy", "settings": {"functional": "r2SCAN", "self-consistent": false}}, "method": {"name": "magnetocrystalline anisotropy, for the crystal as relaxed in r²SCAN+rVV10", "program": "dft"}, "notes": ["The remaining notes are on the crystal's structure and ground state.", "The magnetic orders were compared without spin–orbit coupling, which is strong on W, and can change which is lowest."], "caution": "The crystal's structure or ground state is in some doubt; see the notes after the results.", "structure": {"cell": {"a": 8.228, "c": 4.406}, "sites": [["Y", "3f", 0.3943, 0, 0], ["Y", "3g", 0.7633, 0, 0.5], ["W", "1a", 0, 0, 0], ["Bi", "2d", "1/3", "2/3", 0.5]], "relaxed_in": "r²SCAN+rVV10", "starting_structure": "a calculated one from the Alexandria database"}, "ground_state": {"method": "r²SCAN+rVV10", "program": "dft", "energy_above_hull_meV_per_atom": 73, "magnetic_order": "ferrimagnetic"}, "notes_on_the_results": {"notes": ["The anisotropy is not settled, since the spins' response to spin–orbit coupling could not be solved.", "The remaining notes are on the crystal's structure and ground state.", "DFT often gives a metal weak moments that the real one lacks, so this one's may not be real."]}, "run_times": {"this_calculation": ["r²SCAN single point with force-theorem magnetic anisotropy, stopped by an error (9 atoms, 225 k-points, spin-polarised): 72 s on 16 vCPUs (AMD EPYC)."]}}